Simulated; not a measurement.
{"formula": "SrAl2As2", "space_group": "P6_3/mmc", "property": "refractive index and optical absorption", "method": {"name": "r²SCAN by independent particles, moved to HSE06's gap, without excitons, local fields, phonons or spin–orbit coupling", "program": "dft", "known_error": "In our tests on 54 crystals with direct gaps over 1.2 eV, it missed the refractive index measured below the gap by 3% on average, while Abbe numbers were about a quarter too high, and absorption near the edge was often only half the measured."}, "caution": "Some of these results are doubtful; see the notes after them.", "structure": {"cell": {"a": 4.036, "c": 17.564}, "sites": [["Sr", "2a", 0, 0, 0], ["Al", "4f", "1/3", "2/3", 0.1766], ["As", "4f", "1/3", "2/3", 0.6192]], "relaxed_in": "r²SCAN", "starting_structure": "a guess, made by putting other elements into another crystal's structure, and relaxing or resizing it with learned potentials"}, "values": {"refractive_index_at_long_wavelengths": 3.1, "electronic_permittivity": 9.64, "refractive_index_at_589_nm": 3.69, "refractive_index_at_589_nm_by_polarisation": {"across c": 3.59, "along c": 3.89}, "birefringence_at_long_wavelengths": 0.068, "birefringence_at_589_nm": 0.299, "abbe_number": null, "onset_of_direct_absorption_at_1_per_μm_eV": 1.66, "onset_above_band_gap_eV": 0.98, "onset_of_direct_absorption_at_10_per_μm_eV": 2.43, "direct_absorption_at_589_nm_per_μm": 2.6, "efficiency_of_an_ideal_solar_cell_0.5_μm_thick_by_direct_absorption_percent": 9.0}, "ground_state": {"method": "r²SCAN", "program": "dft", "energy_above_hull_meV_per_atom": 48, "magnetic_order": "none"}, "notes_on_the_results": {"notes": ["Every transition is moved up by 0.15 eV, which makes the least direct gap 1.36 eV, as in HSE06. The band gap in HSE06 is 0.67 eV, and without phonons nothing is absorbed between the two.", "The transition across r²SCAN's least direct gap, at Γ, is allowed: its Kane energy 2|p|²/m is 3.42 eV, as a mean over polarisations (0.00 across c and 10 along c).", "Direct absorption that is under 1 per μm, but can still matter in a thick piece, begins at the least direct gap of 1.36 eV.", "Some polarisation reaches 1 per μm at 1.40 eV, and at 2.25 eV all of them do, a spread of 0.84 eV. By axis, it is first reached at 2.25 eV across c and 1.40 eV along c.", "Up to 8 eV, the mean ε₂, smoothed by 0.1 eV, has a peak of 19 at 3.8 eV.", "Light of 589 nm lies above the direct gap, so the index there is the real part of a complex one, which we haven't tested and which can change fast with the wavelength. The mean index rises by 0.4539 from 656 to 486 nm, for an Abbe number of 5.9, which doesn't count, since the crystal absorbs at or near those wavelengths.", "Sunlight (AM1.5G) offers 61.1 mA/cm² above the band gap of 0.67 eV, of which a film 500 nm thick on a mirror, with no reflection at its front, absorbs 25.9 by direct transitions. With only the radiative loss of a perfect absorber with that gap, a film's efficiency would be 9.0%. With so indirect a gap a real film also absorbs with a phonon's help, as silicon does, and could be far more efficient.", "The onsets share the error of HSE06's gap. In our tests on 27 semiconductors to which it gave under 1 eV, HSE06 missed the measured gap by 0.2 eV on average.", "The remaining notes are on the crystal's structure and ground state.", "Another structure of this formula, one built by analogy with a form of SrGa₂As₂, in space group P2/m, lies 7 meV per atom below the crystal.", "In r²SCAN, a gap as narrow as this crystal's is often half the real one, or less."]}, "run_times": {"this_property": ["HSE06 single point with band energies (10 atoms, 98 k-points, bands at 2 k-points): 27 s on 16 vCPUs (AMD EPYC).", "r²SCAN single point with independent-particle optics (10 atoms, 162 k-points, 102 bands, k·p interpolation between the k-points): 32 s on 4 vCPUs (AMD EPYC).", "r²SCAN single point with independent-particle optics (10 atoms, 162 k-points, 1 k-point for the optics, 26 empty bands): 9 s on 4 vCPUs (AMD EPYC).", "Together these used 9.9 vCPU-minutes."]}}